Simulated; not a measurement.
{"formula": "Sc2Mg3Zr2", "space_group": "Cmmm", "property": "plasma frequency and Fermi velocity", "method": {"name": "r²SCAN", "program": "The DFT code and BoltzTraP2 26.3.1", "known_error": "In our tests on 28 metals, its plasma frequencies missed the measured ones by 13% in the median and were mostly too high, most of all in the magnets Fe and FeSn, at 1.7 and 2.6 times the measured."}, "notes": ["BoltzTraP2 interpolated the bands from 3843 irreducible k-points. The sums over the Fermi surface are at 300 K, without spin–orbit coupling. The plasma frequency is Drude's, unscreened. All electrons are taken to have one mean free path λ, which isn't calculated. Correlations that make electrons heavier are left out."], "values": {"plasma_frequency_eV": 3.08, "rms_fermi_velocity_1e5_m_per_s": 3.44, "resistivity_times_mean_free_path_1e-16_ohm_m2": 20.8, "lowest_plasma_frequency_eV": 2.27, "highest_plasma_frequency_eV": 3.6, "resistivity_times_mean_free_path_along_best_axis_1e-16_ohm_m2": 16.3, "resistivity_times_mean_free_path_along_worst_axis_1e-16_ohm_m2": 31.3}, "structure": {"cell": {"a": 3.201, "b": 32.366, "c": 3.178}, "sites": [["Sc", "4i", 0, 0.14, 0], ["Mg", "2a", 0, 0, 0], ["Mg", "4j", 0, 0.4329, 0.5], ["Zr", "4j", 0, 0.292, 0.5]], "relaxed_in": "r²SCAN", "starting_structure": "a calculated one from the Alexandria database"}, "ground_state": {"method": "r²SCAN", "program": "dft", "energy_above_hull_meV_per_atom": 94, "magnetic_order": "none"}, "notes_on_the_results": {"notes": ["The plasma frequency is 3.60 eV along a, 3.23 along c and 2.27 along b, with a root mean square of 3.08. On their own k-mesh, these sums have 0.72 states per eV and atom at the Fermi level.", "The resistivity times λ is 16.3 × 10⁻¹⁶ Ω m² along a, 19.7 along c and 31.3 along b, with a harmonic mean of 20.8."]}, "run_times": {"this_property": ["r²SCAN single point with band energies (7 atoms, 280 k-points, bands at 91 k-points): 11 s on 4 vCPUs (AMD EPYC).", "r²SCAN single point with band energies, 9 runs (7 atoms, 280 k-points): from 7 s (bands at 256 k-points) to 19 s (bands at 1,498 k-points) on 16 vCPUs, summing to 1.9 min.", "BoltzTraP2, band interpolation and Boltzmann transport, 4 runs (7 atoms, 6 bands): from 3 s (91 irreducible k-points) to 12 s (1,498 irreducible k-points) on 4 vCPUs (Intel Xeon), summing to 24 s.", "BoltzTraP2, band interpolation and Boltzmann transport (7 atoms, 6 bands, 3,843 irreducible k-points): 51 s on 32 vCPUs (AMD EPYC).", "Together these used 59 vCPU-minutes."]}}